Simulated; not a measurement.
{"film": "Ir", "face": "Ir(111)", "precursor": "IrCl(CO)3", "co_reactants": ["SiH4"], "about": "A calculated cycle of thermal atomic layer deposition (ALD), in growth on one face of the film itself, so it says nothing of nucleation on another material. Its values are calculated, and use a measurement only where they say so. The precursor and the process may never have been tried, and volatility wasn't calculated. * marks an adsorbed species, (g) a gas and (s) a solid. Formulas show which atoms are joined, and no multiple bonds.", "caveat": "In rev-vdW-DF2's tests of this slab with Cl, CO and an adatom, a finer k-mesh than the energies' moved an energy of adsorption by up to 0.02 eV (1.0%), a wider cell (where the site was the same) by 0.05 eV (2.3%), and more held layers by 0.06 eV (2.9%), where the percentages are of those energies' mean size.", "series": ["Thermal ALD on Ir(111) with SiH4, in which the metal's precursor changes", "Thermal ALD on Ir(111) from IrCl(CO)3, in which the co-reactant changes", "Thermal ALD from IrCl(CO)3 and SiH4, in which the film or its face changes"], "conditions": "IrCl(CO)3 at 10 Pa for 2 s, then SiH4 at 100 Pa for 10 s, each followed by 5 s in vacuum.", "method": {"slab": "The slab was cut from the crystal at rev-vdW-DF2's lattice (a = 3.859 Å), and is 11.1 Å thick, with its lowest 67% of atoms held.", "dft": "Plane-wave PAW DFT in our DFT code. Each adsorbed fragment and each step was calculated alone on a slab about 11 to 14 Å wide. Learned potentials proposed poses and paths, and rev-vdW-DF2 gave the structures and the adsorbates' harmonic vibrations. r²SCAN+rVV10, optB88-vdW and RPBE are single points on those. optB88-vdW is close kin to rev-vdW-DF2, so their agreement shows little. RPBE has no dispersion, and can leave a molecule unbound on those structures, which acts as a false barrier to its landing, so its kinetics means little for bulky precursors.", "network": "The steps were listed by rule: the loss of each ligand, the scissions of small fragments, chosen transfers of H and of ligands, and the ways to volatile products. A step outside that list may be faster. A metal complex or silane that any of our cycles doses is taken only in the pose in which it lands, even where a step makes it on the face. Some have a form that is lower by 0.2 to about 2 eV, so such a step can be far too slow. No step here joins C* to C2*, which can matter. ", "rates": "Harmonic transition-state theory, on the adsorbates' own modes less a saddle's lowest, with those under 50 cm⁻¹ raised to that, and ideal gases with their full entropy. There's no tunnelling, and equivalent paths count once. Diffusion and a molecule's landing in its adsorbed state are assumed to have no barrier. An atom joins or leaves a solid, with no barrier, as a bare adatom. On a flat face a lone one usually lies well above the solid, so the last ligand may leave more easily at a real step or island. A metal atom can also do so with one of the face's O, as at a kink, and in a further run with one halogen. Either can give etching, which may or may not be real. Where DFT's layers of a compound film's own elements, or of Al or Zn, gather into islands, atoms also pass straight between those and the solids, which can speed etching as well as growth, though a step's values are a lone adatom's. Other atoms first have to leave theirs.", "simulation": "Our own mean-field rate equations, with 15 sites a nm² and nothing fitted to measurements, ran from the clean face for up to 100 cycles. Residues can go on building up for thousands, so even a growth that isn't marked as still changing may later fall, or stop. By-products never return, one with a metal, Si or B but no C or H leaves no faster than its vapour pressure in that functional allows (where it isn't also a reactant, and the calculated solids and 100 Pa of O2 can make it up; RPBE's is often many powers of ten above the others', and can give false etching), and the face keeps its structure. In a cycle, residues stay on top and block the face, and a solid that their chemical potentials favour is only noted. The precursor was also run by itself, on the steps that all its cycles on this face share, and once more with its metal's carbides, nitrides, oxides and phosphides free to grow and one atomic layer of the film within reach. Any carbon of its own can also become graphite, with no barrier, in a third such run, and in no other. In those three its own O, and its N except on a nitride, are crowded as its other fragments are. No other solid has a surface of its own, so the model can miss the growth of an oxide that ends a real window. The cycles ended sooner only where they repeated exactly, or were very slow to integrate. Any others are marked as still changing if their deposit varied by over 5% plus 0.005 atoms a nm² in the last 30, unless they swing. A swing's mean can depend on the time steps. Si or B that nothing takes up stays adsorbed, so its dose limits itself by assumption. Bare foreign adatoms that are under 1e-20 a site name no solid, unless the face also holds islands of them, or bare carbon chains. A gas whose solids weren't calculated is assumed to have another halide's vapour pressure: IrCl3 takes IrI3's. In rev-vdW-DF2 at 300 °C, 37 pairs of one metal's like chlorides, bromides and iodides, of which at least one was under 100 Pa, differed by a mean 0.8 powers of ten (6% of the free energy of vaporisation), and Mo's and Rh's fluorides by up to 4.", "crowding": "A fragment's binding weakens as in DFT's layers of it, or of one with the same two or more atoms other than H, and steeply beyond the densest, which a small cell can make too sharp for a large ligand. Any other, and NH3, is raised by the layer's spreading pressure times its van der Waals footprint, and if it's volatile by at most its binding. Any attraction in DFT's layers is left out, unless single atoms gather into islands. A gas with a calculated vapour pressure counts as volatile above 1e-4 Pa, a sharp switch that can itself start or stop the growth. Only this cycle's own layers lend their curves, so another cycle on this face may crowd the same fragment differently. A molecule that may lie on top of the layer takes almost no room, so one that evaporates slowly can pile up past a layer. A metal complex's saddle is raised as its reactants are, and any other by the mean of its two sides. There are no hydrogen bonds between unlike species, so NH3 and H2O are hindered too much. In 5678 of our rev-vdW-DF2 calculations of a fragment or a saddle in a layer of another, made after this rule was chosen, the mean rise was 0.52 eV, and 0.80 eV by this rule, whose mean error was 0.50 eV (77% of the rises' mean size). 40% of those layers were of O, CO, Cl or F, and 75% on pure metals. A full layer can jam, since a step's products need their whole size in it, which can give a false lack of growth. Growth can be very sensitive to those sizes: making one residue 7% smaller cut one cycle's a hundredfold, and giving fragments that differ only in H their own sizes, in place of one, moved some onsets by over 200 K, in several functionals alike. The model also assumes that H crowds only H, that bare metal atoms crowd only each other, that a co-reactant's own O, N, halogen, Si, B, Al or Zn species crowd only each other (but for O beside a halide or oxide precursor), and that all the rest crowd each other. In DFT's layers those groups do crowd each other. The assumption stands in for a real layer's defects and for reactions on top of it, so the groups' amounts can add up to more than a real face holds. One further run has a single group."}, "checks_against_measurements": ["This model missed our pass mark against published processes (70% of each outcome right, and temperatures within 50 K, better than guessing their median and 75% in order). So did an earlier version, whose cases guided its changes. It ran at its own doses, on flat faces, and is fitted to no case, but wasn't built blind to any. Growth counted, self-limited or not, at any temperature that the paper tried, unless one foreign solid stayed favoured. The figures are rev-vdW-DF2's. Its new cases are too few for a pass. Of 6 processes that grew the metal, it grew it in 3, but all of those are just old cases with one more dose. In 6 that grew an oxide or a nitride, it grew no metal, but nothing else either. For 7 precursors, its temperatures of decomposition were a mean 219 K from the published ones (42% of the absolute temperature; +162 K with its sign), or 120 K (23%; +40 K) if their carbon can become graphite, against 85 K for guessing their median. Many of the published ones are only upper bounds, and one is disputed. On the old cases, which are no test of the changes, it grew the metal in 19 of the 24 that did (RPBE in 4, and rev-vdW-DF2 in 2 if every adsorbate crowds every other), and wrongly in 3 of the 11 that didn't. It was off by 78 K (16%; +58 K) in 18 lowest reported temperatures of growth, against 47 K for guessing, and by 267 K (50%; +255 K) in 8 of decomposition, or 126 K (24%; +37 K) with graphite, against 86 K. Temperatures outside 50 to 650 °C count as those ends, and without graphite 9 of the 15 precursors didn't decompose below 650 °C. Most of the processes that grew the metal burn the ligands of Ru, Rh or Ir, and none confirms the model's growth from a chloride, or of a silicide or an aluminide.", "Against the tabulated enthalpies of 26 whole reactions of 12 precursors (halides, carbonyls and RuO₄), for each molecule of precursor, the mean absolute error was 1.57 eV (47% of the mean size) in rev-vdW-DF2, 1.59 (47%) in r²SCAN+rVV10, 1.94 (57%) in optB88-vdW and 1.76 (52%) in RPBE. Every one was too far uphill in every method, so the methods' spread doesn't show this error. VASP repeated three of them in all but RPBE, and was a further 0.05 to 0.36 eV uphill (2% to 13% of the error). In rev-vdW-DF2, 93 differences between them of over 0.3 eV (5.1 on average) were 15% off, and 95% had the right sign. So rev-vdW-DF2 missed our pass mark (0.5 eV and 15%). For 3 that burn two precursors' ligands, the mean absolute error was 5.53 eV (8.9% of the mean size) in rev-vdW-DF2, 4.46 (7.1%) in r²SCAN+rVV10, 5.67 (9.1%) in optB88-vdW and 4.88 (7.8%) in RPBE. So rev-vdW-DF2 missed our pass mark (the same).", "Against 15 barriers of small molecules on Ru, Rh, Ir and NiAl, derived from measurements (three are those of functionals that match molecular beams, one of them RPBE), the mean absolute error was 0.41 eV (46% of the mean size) in rev-vdW-DF2, 0.50 (55%) in r²SCAN+rVV10, 0.35 (39%) in optB88-vdW and 0.16 (18%) in RPBE. On average rev-vdW-DF2 put the 7 from the gas 0.56 eV (77%) too low, the 5 splittings on the surface 0.29 eV (31%) too low and the 3 recombinations 0.28 eV (22%) too high. In rev-vdW-DF2, 29 differences between them of over 0.2 eV (0.87 on average) were 58% off, and 86% had the right sign. So rev-vdW-DF2 missed our pass mark (0.2 eV and 25%, with differences under 50% off and 85% right in sign). RPBE met it. Trends between faces are barely tested. No measured case had a halogen, a precursor or a large ligand, or was on Mo or a silicide.", "Against 9 binding energies of H, O and small molecules on Ru, Rh and Ir, derived from measurements, the mean absolute error was 0.33 eV (29% of the mean size) in rev-vdW-DF2, 0.49 (43%) in r²SCAN+rVV10, 0.33 (29%) in optB88-vdW and 0.29 (25%) in RPBE. In rev-vdW-DF2, all of them were too strong. RPBE's error is mostly that of NH₃ and two alkanes, which it binds too weakly or not at all. In rev-vdW-DF2, 7 differences between them of over 0.2 eV (0.61 on average) were 25% off, and 100% had the right sign. So rev-vdW-DF2 missed our pass mark (0.2 eV and 25%, with differences under 50% off and 85% right in sign). Trends between faces are barely tested. No measured case had a halogen, a precursor or a large ligand, or was on Mo or a compound."], "this_network": {"fragments": 61, "steps": {"with a saddle": 84, "with no saddle on their lowest proposed path": 3, "with an estimated top": 3, "dropped, since a fragment of theirs falls apart by itself": 7}, "layers": 14}, "how_steps_are_given": "Each functional's list is the reaction energy and the barrier (electronic, in eV), and log10 of the rate constant per second at 200, 300 and 400 °C. All are for the bare face, and count from reactants that lie apart, so crowding changes them. A rate is the constant times each reactant's coverage, and a landing's is for one site at its dose's pressure. The bonds and the prefactor are rev-vdW-DF2's, and the prefactor goes with the electronic barrier at 300 °C. The lists of fastest steps rank only scissions, chosen transfers and desorption, and not additions or most other reverse steps, which may be faster.", "cycle": {"simulation": "rev-vdW-DF2's at 125 °C", "outcome": "self-limited growth, with solid Ir3Si4 favoured", "its last cycle's balance for each Ir atom, to two figures, without traces but with side reactions, which an endless supply of gas can make huge": "IrCl(CO)3(g) + 0.5 SiH4(g) → Ir(s) + 0.5 SiCl2(g) + 3 CO(g) + H2(g)", "doubt": "For its gases to leave at 125 °C, the model's crowding has to weaken their binding: SiCl2's by at least 2.0 eV. On a real face they may stay, or react in another way.", "route": "One closed route along that cycle's net flows, for one unit of Ir. Others run beside it, so its net reaction needn't be the balance.", "net": {"reaction": "IrCl(CO)3(g) + 1/2 SiH4(g) → Ir(s) + 1/2 SiCl2(g) + 3 CO(g) + H2(g)", "electronic energy, and free energy at 200, 300 and 400 °C with each gas at 1 bar, in eV": {"rev-vdW-DF2": [1.83, -0.29, -0.68, -1.08], "r²SCAN+rVV10": [2.07, -0.05, -0.45, -0.85], "optB88-vdW": [1.85, -0.27, -0.67, -1.06], "RPBE": [1.99, -0.12, -0.52, -0.92]}, "agreement": "The functionals agree on the sign at 300 °C, where they differ by up to 0.23 eV, or 40% of its mean size.", "by_other_methods": {"about": "Enthalpy at 298 K, partly from measurement. The gases and the solid's free atoms are in each method, in Gaussians, with rev-vdW-DF2's vibrations. The atoms condense by their elements' measured enthalpies of sublimation (CRC Handbook, 2000), and a compound forms from its elements in rev-vdW-DF2. It has no spin–orbit coupling, whose lowering of a heavy atom would put deposition further downhill. No rate or simulation uses it. Against the tabulated enthalpies of 12 reductions of gaseous halides and oxides by H₂, the mean absolute error was 0.46 eV (20% of the mean size) in ωB97M-V, 0.55 (23%) in ωB97M(2) and 0.35 (15%) in CCSD(T). So ωB97M-V missed our pass mark (0.5 eV and 15%). On the 26 reactions by which the slabs' methods were checked, the mean absolute error was 0.72 eV (21% of the mean size) in ωB97M-V, 0.85 (25%) in ωB97M(2) and 0.32 (9.4%) in CCSD(T). On the 3 that burn ligands, the mean absolute error was 1.68 eV (2.7% of the mean size) in ωB97M-V, 1.68 (2.7%) in ωB97M(2) and 0.32 (2.1%) in CCSD(T) (on the 1 that gave a value). No scored case had Rh or Ir.", "enthalpy_at_25_°C_eV": {"CCSD(T)": 1.27, "ωB97M-V": 0.97, "ωB97M(2)": 1.79}}}, "doses": [{"dose": "IrCl(CO)3", "sum": "IrCl(CO)3(g) + 1/2 Si* → Ir(s) + 1/2 SiCl2(g) + 3 CO(g)", "steps": [{"step": "IrCl(CO)3(g) → IrCl(CO)3*", "rev-vdW-DF2": [-3.33, 0.0, 3.7, 3.6, 3.6], "r²SCAN+rVV10": [-3.95, 0.0, 3.7, 3.6, 3.6], "optB88-vdW": [-3.24, 0.0, 3.7, 3.6, 3.6], "RPBE": [-1.56, 0.0, 3.7, 3.6, 3.6]}, {"step": "IrCl(CO)3* → Ir(CO)3* + Cl*", "times": "1/2", "rev-vdW-DF2": [-0.18, 0.13, 11.3, 11.5, 11.7], "r²SCAN+rVV10": [-0.14, 0.19, 10.6, 11.0, 11.2], "optB88-vdW": [-0.15, 0.15, 11.1, 11.3, 11.5], "RPBE": [-0.35, 0.11, 11.5, 11.7, 11.8], "bonds_at_the_saddle": "Ir–Cl 2.79 Å", "log10_prefactor": 12.7}, {"step": "IrCl(CO)3* + Si* → Ir(CO)3* + SiCl*", "times": "1/2", "rev-vdW-DF2": [-0.69, 0.37, 9.2, 9.8, 10.3], "r²SCAN+rVV10": [-0.66, 0.55, 7.2, 8.2, 8.9], "optB88-vdW": [-0.72, 0.36, 9.3, 9.9, 10.4], "RPBE": [-1.29, 0.34, 9.5, 10.1, 10.5], "bonds_at_the_saddle": "Ir–Cl 3.27 Å, Cl–Si 2.57 Å", "log10_prefactor": 13.1}, {"step": "Ir(CO)3* → Ir(CO)2* + CO*", "rev-vdW-DF2": [-0.28, 0.08, 12.1, 12.2, 12.3], "r²SCAN+rVV10": [-0.33, 0.08, 12.0, 12.2, 12.3], "optB88-vdW": [-0.31, 0.05, 12.4, 12.5, 12.6], "RPBE": [-0.39, 0.05, 12.4, 12.5, 12.6], "bonds_at_the_saddle": "Ir–C 2.45 Å", "log10_prefactor": 12.9}, {"step": "Ir(CO)2* → Ir(CO)* + CO*", "rev-vdW-DF2": [-0.04, 0.29, 9.3, 9.8, 10.2], "r²SCAN+rVV10": [-0.11, 0.22, 10.0, 10.4, 10.7], "optB88-vdW": [-0.03, 0.3, 9.2, 9.7, 10.1], "RPBE": [0.04, 0.43, 7.8, 8.6, 9.2], "bonds_at_the_saddle": "Ir–C 2.98 Å", "log10_prefactor": 12.4}, {"step": "Ir(CO)* → Ir* + CO*", "rev-vdW-DF2": [0.11, 0.48, 7.4, 8.2, 8.8], "r²SCAN+rVV10": [0.08, 0.45, 7.6, 8.4, 9.0], "optB88-vdW": [0.12, 0.52, 6.9, 7.9, 8.5], "RPBE": [0.26, 0.73, 4.7, 6.0, 7.0], "bonds_at_the_saddle": "Ir–C 2.27 Å", "log10_prefactor": 12.4}, {"step": "SiCl* + Cl* → SiCl2*", "times": "1/2", "rev-vdW-DF2": [0.27, 0.46, 8.0, 8.9, 9.5], "r²SCAN+rVV10": [0.38, 0.59, 6.6, 7.7, 8.5], "optB88-vdW": [0.19, 0.39, 8.8, 9.5, 10.0], "RPBE": [0.14, 0.37, 9.0, 9.7, 10.2], "bonds_at_the_saddle": "Si–Cl 2.63 Å", "log10_prefactor": 12.9}, {"step": "SiCl2* → SiCl2(g)", "times": "1/2", "rev-vdW-DF2": [3.54, 3.54, -19.5, -13.1, -8.7], "r²SCAN+rVV10": [4.19, 4.19, -26.4, -18.8, -13.5], "optB88-vdW": [3.44, 3.44, -18.4, -12.3, -7.9], "RPBE": [2.64, 2.64, -9.9, -5.2, -1.9], "log10_prefactor": 18.0}, {"step": "CO* → CO(g)", "times": "3", "rev-vdW-DF2": [2.18, 2.18, -6.5, -2.7, 0.0], "r²SCAN+rVV10": [2.43, 2.43, -9.2, -4.8, -1.8], "optB88-vdW": [2.13, 2.13, -6.0, -2.3, 0.4], "RPBE": [1.8, 1.8, -2.5, 0.7, 2.9], "log10_prefactor": 16.5}, {"step": "Ir* → Ir(s)", "reaction_energy_eV": {"rev-vdW-DF2": -1.83, "r²SCAN+rVV10": -1.93, "optB88-vdW": -1.73, "RPBE": -1.72}}]}, {"dose": "SiH4", "sum": "1/2 SiH4(g) → H2(g) + 1/2 Si*", "steps": [{"step": "SiH4(g) → SiH* + 3 H*", "times": "1/2", "note": "No minimum was found for SiH4*, whose pieces stand for it.", "rev-vdW-DF2": [-3.61, 0.0, 5.2, 5.1, 5.1], "r²SCAN+rVV10": [-4.21, 0.0, 5.2, 5.1, 5.1], "optB88-vdW": [-3.39, 0.0, 5.2, 5.1, 5.1], "RPBE": [-2.81, 0.0, 5.2, 5.1, 5.1]}, {"step": "SiH* → Si* + H*", "times": "1/2", "rev-vdW-DF2": [0.0, 0.69, 6.1, 7.3, 8.2], "r²SCAN+rVV10": [0.02, 0.75, 5.5, 6.8, 7.8], "optB88-vdW": [0.03, 0.71, 5.9, 7.1, 8.0], "RPBE": [0.11, 0.75, 5.4, 6.8, 7.7], "bonds_at_the_saddle": "Si–H 1.54 Å", "log10_prefactor": 13.4}, {"step": "2 H* → H2*", "rev-vdW-DF2": [0.96, 1.01, 4.0, 6.0, 7.3], "r²SCAN+rVV10": [1.18, 1.19, 2.2, 4.4, 6.0], "optB88-vdW": [0.88, 0.95, 4.7, 6.5, 7.8], "RPBE": [0.77, 0.93, 4.9, 6.7, 7.9], "bonds_at_the_saddle": "H–H 0.76 Å", "log10_prefactor": 14.9}, {"step": "H2* → H2(g)", "rev-vdW-DF2": [0.05, 0.05, 11.1, 11.0, 11.0], "r²SCAN+rVV10": [0.06, 0.06, 11.0, 10.9, 10.9], "optB88-vdW": [0.06, 0.06, 11.0, 10.9, 10.9], "RPBE": [-0.02, 0.0, 11.8, 11.6, 11.5], "log10_prefactor": 11.4}]}]}, "competing_reactions": {"fastest_steps_of_each_reactant_and_ligand": {"IrCl(CO)3*": [{"step": "IrCl(CO)3* → IrCl(CO)2* + CO*", "rev-vdW-DF2": [-0.59, 0.02, 12.4, 12.5, 12.5], "r²SCAN+rVV10": [-0.6, 0.02, 12.4, 12.4, 12.5], "optB88-vdW": [-0.61, 0.03, 12.4, 12.4, 12.4], "RPBE": [-0.77, 0.02, 12.4, 12.5, 12.5], "bonds_at_the_saddle": "Ir–C 2.74 Å", "log10_prefactor": 12.7}, {"step": "IrCl(CO)3* → Ir(CO)3* + Cl*", "values": "as above"}, {"step": "IrCl(CO)3* + Si* → Ir(CO)3* + SiCl*", "values": "as above"}, {"step": "IrCl(CO)3* → IrCl(CO)3(g)", "rev-vdW-DF2": [3.33, 3.33, -16.6, -10.5, -6.3], "r²SCAN+rVV10": [3.95, 3.95, -23.2, -16.0, -11.0], "optB88-vdW": [3.24, 3.24, -15.6, -9.7, -5.6], "RPBE": [1.56, 1.56, 2.3, 5.0, 6.9], "log10_prefactor": 18.7}], "CO*": [{"step": "CO* → CO(g)", "values": "as above"}, {"step": "CO* → C* + O*", "rev-vdW-DF2": [1.25, 3.12, -20.5, -14.8, -10.8], "r²SCAN+rVV10": [1.18, 3.24, -21.8, -15.9, -11.8], "optB88-vdW": [1.36, 3.23, -21.7, -15.8, -11.7], "RPBE": [1.66, 3.49, -24.5, -18.1, -13.6], "bonds_at_the_saddle": "C–O 1.82 Å", "log10_prefactor": 12.6}]}, "the_precursor_alone": {"about": "One dose and purge of the precursor on the clean face at 400 °C, in rev-vdW-DF2's simulation.", "gases_given_off_less_taken_up_per_nm2": {"CO(g)": 6700, "IrCl(CO)3(g)": -2200, "Cl2(g)": 1100, "Cl(g)": 0.019}, "left_on_each_nm2": {"Cl*": 7.8}, "doubt": "For its gases to leave at 400 °C, the model's crowding has to weaken their binding: Cl2's by at least 1.3 eV. On a real face they may stay, or react in another way.", "one_of_its_routes": "IrCl(CO)3(g) → Ir(s) + 1/2 Cl2(g) + 3 CO(g)", "steps": [{"step": "IrCl(CO)3(g) → IrCl(CO)3*", "values": "as above"}, {"step": "IrCl(CO)3* → IrCl(CO)2* + CO*, with no saddle by assumption", "note": "Many starts of IrCl(CO)3* fell apart as they relaxed on the learned potential PET-MAD, so the simulation lets it split and rejoin with no saddle, beside any path that has one. DFT didn't test that.", "reaction_energy_eV": {"rev-vdW-DF2": -0.59, "r²SCAN+rVV10": -0.6, "optB88-vdW": -0.61, "RPBE": -0.77}}, {"step": "IrCl(CO)2* → IrCl(CO)* + CO*", "rev-vdW-DF2": [-0.39, 0.41, 8.8, 9.6, 10.1], "r²SCAN+rVV10": [-0.48, 0.4, 9.0, 9.7, 10.2], "optB88-vdW": [-0.37, 0.41, 8.9, 9.6, 10.2], "RPBE": [-0.35, 0.41, 8.9, 9.6, 10.2], "bonds_at_the_saddle": "Ir–C 3.17 Å", "log10_prefactor": 13.2}, {"step": "IrCl(CO)* → IrCl* + CO*", "rev-vdW-DF2": [-0.28, 0.41, 9.0, 9.8, 10.3], "r²SCAN+rVV10": [-0.27, 0.46, 8.5, 9.4, 10.0], "optB88-vdW": [-0.31, 0.37, 9.4, 10.1, 10.6], "RPBE": [-0.58, 0.18, 11.5, 11.8, 12.0], "bonds_at_the_saddle": "Ir–C 2.63 Å", "log10_prefactor": 13.4}, {"step": "IrCl* → Ir* + Cl*", "rev-vdW-DF2": [0.87, 1.1, 0.7, 2.8, 4.2], "r²SCAN+rVV10": [0.85, 1.14, 0.4, 2.5, 4.0], "optB88-vdW": [0.91, 1.09, 0.9, 2.9, 4.3], "RPBE": [1.25, 1.41, -2.5, 0.1, 2.0], "bonds_at_the_saddle": "Ir–Cl 3.48 Å", "log10_prefactor": 12.5}, {"step": "CO* → CO(g)", "times": "3", "values": "as above"}, {"step": "2 Cl* → Cl2(g)", "times": "1/2", "note": "No minimum was found for Cl2*, whose pieces stand for it.", "rev-vdW-DF2": [3.61, 3.61, -22.0, -15.5, -10.9], "r²SCAN+rVV10": [4.18, 4.18, -28.1, -20.5, -15.2], "optB88-vdW": [3.5, 3.5, -20.9, -14.6, -10.1], "RPBE": [2.54, 2.54, -10.6, -6.1, -2.9], "log10_prefactor": 16.2}, {"step": "Ir* → Ir(s)", "values": "as above"}]}, "by_thermodynamics": {"about": "Each reactant's most favourable overall reaction by itself or with the film, whatever its rate, among the calculated solids and this network's gases, by rev-vdW-DF2's free energy at 300 °C.", "IrCl(CO)3": {"reaction": "IrCl(CO)3(g) → Ir(s) + 3/2 C(s) + 3/2 CO2(g) + 1/2 Cl2(g)", "electronic energy, and free energy at 200, 300 and 400 °C with each gas at 1 bar, in eV": {"rev-vdW-DF2": [-1.01, -1.26, -1.31, -1.36], "r²SCAN+rVV10": [-1.0, -1.25, -1.3, -1.35], "optB88-vdW": [-0.83, -1.08, -1.13, -1.18], "RPBE": [-0.26, -0.51, -0.56, -0.61]}, "agreement": "The functionals agree on the sign at 300 °C, where they differ by up to 0.75 eV, or 70% of its mean size."}, "SiH4": {"reaction": "3 Ir(s) + SiH4(g) → Ir3Si(s) + 2 H2(g)", "electronic energy, and free energy at 200, 300 and 400 °C with each gas at 1 bar, in eV": {"rev-vdW-DF2": [-1.64, -2.15, -2.25, -2.35], "r²SCAN+rVV10": [-1.76, -2.28, -2.37, -2.47], "optB88-vdW": [-1.45, -1.97, -2.06, -2.16], "RPBE": [-1.46, -1.98, -2.08, -2.18]}, "agreement": "The functionals agree on the sign at 300 °C, where they differ by up to 0.31 eV, or 14% of its mean size."}}, "decomposition_in_the_gas": {"method": "Single points in Gaussian bases in our DFT code, on PBE0-D3(BJ) structures, for the single steps that a search with the learned potential OrbMol-v2 found likeliest. Saddles have transition-state theory's rates, and bonds that break without one a ceiling, from rejoining at every collision. The rates are for 10 Pa of the vapour in 100 Pa of N2, and are forward ones alone, so less is lost where the products rejoin. Surfaces, chains and routes of several steps aren't counted, and can be far faster. Against 5 measured rates of silanes' and aluminium alkyls' eliminations at high pressure, the rates were off by a mean factor of 18.1 in ωB97M-V, 19.8 in PBE0-D3(BJ) and 86.0 in r²SCAN-D4. As free-energy barriers, in ωB97M-V, 8 differences between them of over 0.2 eV (0.68 on average) were 29% off, and 100% had the right sign. So ωB97M-V missed our pass mark (tenfold, with differences under 50% off and 85% right in sign). No transition metal's rate was checked, nor the slowing at low pressure. These rates aren't in the simulation.", "IrCl(CO)3": {"fastest_at_400_°C": "IrCl(CO)3 → IrCl(CO)2 + CO", "log10 of a ceiling on the calculated channels' forward rate per second at 200, 300 and 400 °C": {"ωB97M-V": [0.7, 2.7, 3.9], "PBE0-D3(BJ)": [-0.1, 2.1, 3.5], "r²SCAN-D4": [0.0, 2.2, 3.6], "ωB97M(2)": [0.2, 2.4, 3.7], "CCSD(T)": [1.0, 2.9, 4.1]}}, "SiH4": {"fastest_at_400_°C": "SiH4 → SiH2 + H2", "doubts": ["This molecule is one of the check's. At 837 °C and high pressure, ωB97M-V's rate for single molecules is 7.4 times too slow."], "log10 of the calculated channels' forward rate per second at 200, 300 and 400 °C": {"ωB97M-V": [-13.9, -9.4, -6.3], "PBE0-D3(BJ)": [-14.8, -10.2, -6.9], "r²SCAN-D4": [-15.2, -10.5, -7.2], "ωB97M(2)": [-14.9, -10.2, -7.0], "CCSD(T)": [-14.4, -9.8, -6.7]}}}}, "simulated_growth": {"about": "Simulated every 25 °C. Growth is the metal's atoms a nm² in the last cycle, and counts from 0.15. It's unlimited, as in chemical vapour deposition, if it's over 30 or if a dose of the precursor by itself still deposits over a quarter as much after 200 to 1,900 s of it, on the shared steps, which lack any traps or routes that this cycle's add. That deposit may then still be changing, by tenfold or more. What one reactant deposits otherwise is named at about that share, and etching is a net loss of the metal. Such rates assume an endless supply of gas. Self-limited growth needn't be saturated, since the cycle may clear the residues that stop a reactant by itself. A window is where growth is self-limited, the metal's share of the deposit is within 9 at.% of the film's, the precursor doesn't go on depositing with its residues, and no foreign solid is named. One is named only if it's favoured at the end of every dose (in unlimited growth, of the precursor's), among the elements and the incomplete set of compounds, nearly all binary, that were calculated. The face also has to hold over one atom a nm² of each of its foreign elements, even if only in whole ligands, so a solid may be favoured within a window too. Of several, the one that gains most for each of its atoms is named, though another may be more stable. All four functionals put every checked deposition from a halide, a carbonyl or RuO4 too far uphill, by about half of its enthalpy's mean size, so a lack of growth, or etching, may be false even where they agree.", "doubt": "The precursor's carbon has no sink in the model's main runs, so any that stays shuts the face, and limits the growth by assumption. A lack of deposition by the precursor alone, or a window's upper end, is therefore no sign that it's stable. In the other limit, if its carbon can also become graphite with no barrier, which may be too easy, the precursor alone first goes on depositing at 200 °C in rev-vdW-DF2. Only bare C atoms and chains become graphite, so any other fragments can jam the face, and delay that by over 100 K. IrCl3 (which is assumed to be as volatile as IrI3) leaves as fast as its vapour pressure in the model allows at 525 to 600 °C in rev-vdW-DF2; 575 to 650 °C in r²SCAN+rVV10; 550 to 650 °C in optB88-vdW. That rate is an upper bound, and the pressure can be several powers of ten off, so any etching, onset or end of growth there is unsure. At 175 to 225 °C in rev-vdW-DF2; 200 to 275 °C in r²SCAN+rVV10; 150 to 225 °C in optB88-vdW growth counts as unlimited only because it's over 30 atoms a nm². It may be saturated, since one layer of Si or B can reduce about 70. Growth counts as self-limited at 225 to 250 °C in RPBE, though it's unlimited at a lower temperature. Only thresholds tell the two apart, so it may still rise in step with the dose.", "rev-vdW-DF2": {"°C": [100, 150, 200, 250, 300, 350, 400], "Ir in a cycle": [2.9, 25, 44, 56, 88, 390, 2300], "Ir from the precursor alone, with no sink for its carbon": [0.019, 0, 0.16, 3.2, 39, 340, 2200], "Ir from the precursor alone, if its residues can form solids, and its carbon graphite, with no barrier": [0.019, 0, 0.16, 3.2, 39, 340, 2200], "C left in broken ligands by its first dose": [0, 0, 0, 0, 0, 0, 0], "at_75_°C_where_the_cycles_give_no_growth": {"left_on_each_nm2": {"Si*": 17, "CO*": 3.6, "Ir(CO)3*": 1.9, "H*": 0.23}, "most_limiting_step": "CO* → CO(g), in the dose and purge of IrCl(CO)3. Its barrier on the bare face is 2.18 eV. Made ten times faster both ways, it raises the growth a few cycles later from 0.13 to 1.3, the most of 9 tried that pile up no residue. Over the last 20 of 200 more cycles the mean growth is 1.3 with that haste, and 0.13 without."}}, "r²SCAN+rVV10": {"outcomes": {"50 to 75 °C": "no growth of Ir, with solid Si favoured", "100 to 125 °C": "self-limited growth, with solid Ir3Si5 favoured", "150 to 175 °C": "self-limited growth, with solid Ir3Si4 favoured", "200 °C": "unlimited growth, with solid IrSi favoured", "225 to 650 °C": "unlimited growth"}, "°C": [100, 150, 200, 250, 300, 350, 400], "Ir in a cycle": [0.28, 4.7, 32, 46, 57, 78, 240], "Ir from the precursor alone, with no sink for its carbon": [0.021, 0, 0.0072, 0.16, 2.5, 26, 190], "Ir from the precursor alone, if its residues can form solids, and its carbon graphite, with no barrier": [0.021, 0, 0.0072, 0.16, 2.5, 26, 190], "C left in broken ligands by its first dose": [0, 0, 0, 0, 0, 0, 0], "at_75_°C_where_the_cycles_give_no_growth": {"left_on_each_nm2": {"Si*": 17, "CO*": 8.0, "H*": 1.6, "Ir(CO)3*": 0.64}}}, "optB88-vdW": {"outcomes": {"50 °C": "no growth of Ir, with solid Si favoured", "75 °C": "self-limited growth, with solid Ir3Si5 favoured", "100 °C": "self-limited growth, with solid Ir4Si5 favoured", "125 °C": "self-limited growth, with solid Ir3Si4 favoured", "150 °C": "unlimited growth, with solid IrSi favoured", "175 to 650 °C": "unlimited growth"}, "°C": [100, 150, 200, 250, 300, 350, 400], "Ir in a cycle": [3.6, 32, 49, 55, 84, 350, 2000], "Ir from the precursor alone, with no sink for its carbon": [0.029, 0, 0.14, 2.8, 34, 300, 2000], "Ir from the precursor alone, if its residues can form solids, and its carbon graphite, with no barrier": [0.029, 0, 0.14, 2.8, 34, 300, 2000], "C left in broken ligands by its first dose": [0, 0, 0, 0, 0, 0, 0], "at_50_°C_where_the_cycles_give_no_growth": {"left_on_each_nm2": {"Si*": 17, "Ir(CO)3*": 2.5, "CO*": 1.7, "H*": 0.12}, "most_limiting_step": "CO* → CO(g), in the dose and purge of IrCl(CO)3. Its barrier on the bare face is 2.13 eV. Made ten times faster both ways, it raises the growth a few cycles later from 0.015 to 0.07, the most of 9 tried that pile up no residue. Over the last 20 of 200 more cycles the mean growth is 0.076 with that haste, and 0.015 without."}}, "RPBE": {"outcomes": {"50 to 175 °C": "no growth of Ir, with solid Ir3Si5 favoured", "200 °C": "unlimited growth, with solid Ir3Si5 favoured", "225 °C": "self-limited growth, with solid Ir3Si4 favoured", "250 °C": "self-limited growth, with solid IrSi favoured", "275 to 650 °C": "unlimited growth"}, "°C": [100, 150, 200, 250, 300, 350, 400], "Ir in a cycle": [0, 0.0081, 0.48, 15, 45, 150, 720], "Ir from the precursor alone, with no sink for its carbon": [0, 0, 0.13, 2.8, 19, 120, 700], "Ir from the precursor alone, if its residues can form solids, and its carbon graphite, with no barrier": [0, 0, 0.13, 2.8, 19, 120, 700], "C left in broken ligands by its first dose": [0, 0, 0, 0, 0, 0, 0], "at_175_°C_where_the_cycles_give_no_growth": {"left_on_each_nm2": {"Si*": 17, "IrCl*": 5.5}, "most_limiting_step": "IrCl* → Ir* + Cl*, in the dose and purge of SiH4. Its barrier on the bare face is 1.41 eV. Made ten times faster both ways, it raises the growth a few cycles later from 0.064 to 0.65, the most of 14 tried that pile up no residue. Over the last 20 of 200 more cycles the mean growth is 0.65 with that haste, and 0.064 without. It makes a bare adatom, which real growth may not need."}}, "rev-vdW-DF2, if every adsorbate crowds every other": {"50 to 650 °C": "no growth of Ir, with solid IrSi favoured"}, "rev-vdW-DF2, if a metal atom can join or leave the film with one halogen, as at a kink": {"50 °C": "self-limited growth, with solid Ir3Si5 favoured", "75 to 100 °C": "self-limited growth, with solid Ir3Si4 favoured", "125 to 650 °C": "unlimited growth"}}, "one_simulated_cycle": {"about": "Cycle 5 of rev-vdW-DF2's simulation at 125 °C, on each nm². Only the largest amounts are given.", "doses": [{"dose": "IrCl(CO)3", "gases_given_off_less_taken_up": {"CO(g)": 18, "IrCl(CO)3(g)": -6.1, "SiCl2(g)": 2.4}, "left_after_its_purge": {"Si*": 13, "CO*": 8.9, "SiCl*": 1.3}}, {"dose": "SiH4", "gases_given_off_less_taken_up": {"H2(g)": 6.1, "SiH4(g)": -3.0, "SiCl2(g)": 0.65, "CO(g)": 0.3}, "left_after_its_purge": {"Si*": 17, "CO*": 8.6}}]}, "simulated_window_up_to_400_°C": {"rev-vdW-DF2": "none", "r²SCAN+rVV10": "none", "optB88-vdW": "none", "RPBE": "none", "agreement": "No functional has one.", "rev-vdW-DF2, if every adsorbate crowds every other": "none", "rev-vdW-DF2, if a metal atom can join or leave the film with one halogen, as at a kink": "none", "self-limited growth, without the window's other conditions": {"rev-vdW-DF2": "100 to 150 °C", "r²SCAN+rVV10": "100 to 175 °C", "optB88-vdW": "75 to 125 °C", "RPBE": "225 to 250 °C"}}}